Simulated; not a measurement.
{"formula": "K2Mn(SeO4)2·2H2O", "space_group": "P-1", "property": "relaxed structure and formation energy", "method": {"name": "r²SCAN+U (U = 1.7 eV on Mn)", "program": "dft", "known_error": "On oxides and halides with a U in our tests, it missed measured formation enthalpies by 0.03 eV per atom and volumes by 1% on average. Its competing phases and elements may have used one too. Put on one zero, their energies agreed within 0.13 meV per atom in nine of ten, but about one magnetic run in fifty ended in another state."}, "notes": ["The hull is built from a list of measured and predicted phases of these elements, in the same method. Most of those were relaxed by a learned potential and then loosely by DFT, which in a few left the potential's cell as it was.", "The energies of the metals with a U, and of O₂, F₂ and Cl₂, each have a shift that is fitted to measured formation enthalpies.", "The formation energy leaves out zero-point energy, which matters with so much hydrogen.", "A label such as H1 counts that element's sites, in the structure's order.", "The formation energy is relative to bcc K, Mn's fitted energy, H₂ molecules, trigonal Se and O₂'s fitted energy.", "Its gap is called direct or indirect in the zone of the magnetic cell, which is twice as large as the crystal's primitive cell and folds its bands.", "In our tests on oxides of divalent Mn or Ni, the gap in r²SCAN with a U was mostly too narrow, by up to 1.8 eV.", "r²SCAN+U can choose the wrong magnetic order, or give one to a crystal that really has none."], "values": {"formation_energy_eV_per_atom": -1.381, "energy_above_hull_meV_per_atom": 0, "band_gap_eV": 3.1, "gap_is_direct": true, "least_direct_gap_eV": 3.1, "density_g_per_cm3": 3.1, "volume_Å3_per_atom": 12.85, "magnetic_order": "antiferromagnetic", "kind_of_order_is_decided_in_this_method": true, "net_moment_μB_per_formula_unit": 0.0, "dimensions_of_bonding": 3, "is_polar": false, "nearest_neighbours_Å": {"H–O": 0.98, "Se–O": 1.63, "Mn–O": 2.16, "K–O": 2.75}, "neighbours": {"K": "9 O at 2.75 to 3.47 Å [1 more O at 3.60 Å]", "Mn": "6 O (2 at 2.16, 2 at 2.19 and 2 at 2.20 Å) [MnO₆ octahedron, angles 87 to 93°]", "H1 and H2": "1 O at 0.98 Å, facing 1 O at 1.79 to 1.82 Å (O–H···O 158 to 161°)", "Se": "4 O (1 at 1.63, 1 at 1.65 and 2 at 1.66 Å) [SeO₄ tetrahedron]", "O1": "2 H at 0.98 Å (103° apart), 1 Mn at 2.20 Å and 1 K at 2.80 Å", "O2": "1 Se at 1.66 Å, 1 Mn at 2.19 Å (Se–O–Mn 128°) and 2 K at 2.80 and 2.84 Å", "O3": "1 Se at 1.63 Å and 3 K (1 at 2.96, 1 at 3.30 and 1 at 3.47 Å)", "O4": "1 Se at 1.65 Å and 2 K at 2.75 and 2.82 Å", "O5": "1 Se at 1.66 Å, 1 Mn at 2.16 Å (Se–O–Mn 132°) and 1 K at 2.80 Å"}, "shortest_distances_of_other_pairs_Å": {"K–Se": 3.51, "K–Mn": 3.82}, "lowest_mixture_of_other_formulas": [{"formula": "H2O", "space_group": "Cmc2_1", "share_of_atoms": 0.306, "formation_energy_eV_per_atom": -1.094, "structure_is_from": "the Materials Project"}, {"formula": "K2SeO4", "space_group": "Pnma", "share_of_atoms": 0.285, "formation_energy_eV_per_atom": -1.634, "structure_is_from": "the Materials Project"}, {"formula": "Mn(SeO3)2", "space_group": "P2_1/c", "share_of_atoms": 0.229, "formation_energy_eV_per_atom": -1.211, "structure_is_from": "the Materials Project"}, {"formula": "K3HSe2O8", "space_group": "C2/c", "share_of_atoms": 0.095, "formation_energy_eV_per_atom": -1.459, "structure_is_from": "the Materials Project"}, {"formula": "KMn8O16", "space_group": "P-1", "share_of_atoms": 0.085, "formation_energy_eV_per_atom": -1.922, "structure_is_from": "the Materials Project"}], "energy_above_that_mixture_meV_per_atom": -1}, "measured": ["The calculation began from the structure of COD 9011530 (Fleck and Kolitsch, Zeitschrift für Kristallographie, 2003, doi:10.1524/zkri.218.8.553.20689).", "Measured on K2Mn(SeO4)2(H2O)2 (phase not stated): density 3.07 g/cm³."], "structure": {"cell": {"a": 5.669, "b": 6.516, "c": 7.494, "alpha": 109.82, "beta": 97.27, "gamma": 105.22}, "sites": [["K", "2i", 0.2762, 0.6802, 0.2688], ["Mn", "1a", 0, 0, 0], ["H", "2i", 0.1324, -0.0163, 0.6801], ["H", "2i", 0.1478, 0.1546, 0.3976], ["Se", "2i", 0.3653, 0.6915, 0.7723], ["O", "2i", 0.0331, 1.0085, 0.2988], ["O", "2i", 0.1577, 0.7186, 0.9094], ["O", "2i", 0.269, 0.4273, 0.6091], ["O", "2i", 0.3967, 0.881, 0.6697], ["O", "2i", 0.3627, 0.2635, 0.0847]], "relaxed_in": "r²SCAN+U (U = 1.7 eV on Mn)", "before_relaxation": {"source": "a measured one from the Crystallography Open Database", "space_group": "P-1", "cell": {"a": 5.674, "b": 6.608, "c": 7.523, "alpha": 110.31, "beta": 95.69, "gamma": 108.35}, "sites": [["K", "2i", 0.3165, 0.6923, 0.2567], ["Mn", "1a", 0, 0, 0], ["H", "2i", 0.06, 0.018, 0.709], ["H", "2i", 0.103, 0.089, 0.349], ["Se", "2i", 0.345, 0.678, 0.7695], ["O", "2i", 0.0421, 0.9926, 0.2883], ["O", "2i", 0.1315, 0.7098, 0.899], ["O", "2i", 0.2489, 0.4047, 0.6237], ["O", "2i", 0.3847, 0.8461, 0.6519], ["O", "2i", 0.3879, 0.2571, 0.0784]]}}, "notes_on_the_results": {"notes": ["DFT reaches this structure both by itself and after a learned potential has taken the relaxation's first steps. No distortion of lower symmetry was looked for, except any that an order of spins or orbitals brings, so the crystal may be unstable against one.", "Through its 6 O, Mn shares corners with 4 Se. Through its 4 O, Se shares corners with 2 Mn. That count leaves out K.", "Another structure of this formula, one from the Materials Project in space group P-1 too but with its atoms arranged differently, lies 258 meV per atom above the crystal.", "Occupations of the d shells' natural orbitals, out of 1 for each spin, with U = 1.7 eV on Mn: Mn, majority 1.00 × 3, 0.99, 0.98 and minority 0.08 × 2, 0.03, 0.02, 0.01."]}, "run_times": {"relaxation_and_ground_state": ["r²SCAN+U single point, 17 runs (spin-polarised): from 7 s (19 atoms, 48 k-points, light settings) to 50 s (38 atoms, 105 k-points) on 16 vCPUs (AMD EPYC), summing to 4.5 min.", "r²SCAN+U relaxation, 2 runs (19 atoms, spin-polarised): 21 s (45 k-points, 9 steps) and 26 s (36 k-points, 11 steps) on 16 vCPUs (AMD EPYC).", "r²SCAN+U single point with band energies, 2 runs (38 atoms, 105 k-points, spin-polarised): 46 s (bands at 14 k-points) and 74 s (bands at 68 k-points) on 16 vCPUs (AMD EPYC).", "Together these used 1.9 vCPU-hours."]}}